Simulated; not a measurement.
{"property": "migration barrier of a dopant or an impurity", "host": "ZrSiO4", "host_structure": "zircon-type", "guest": "Ga", "defect": "interstitial Ga", "charge": 1, "unpaired_electrons": 0, "choice_of_charge": "A rough first look in r²SCAN tried the charges +3 and +1. This one was taken as the lowest of those over part of the gap. It needn't be the stable one at a given Fermi level.", "definition": "The highest point of the lowest path that was found on which the guest can travel without end in at least one direction, counted from the defect's lowest form (a form is a relaxed local minimum), at a fixed charge and spin. As for diffusion in equilibrium, the path needn't pass through that form, though a guest that starts there has to get out of it first. The guest may take a host atom's site while that atom stays beside it (within 3.3 Å for the lowest form, unless the path has a lower one, and about 4.7 Å on the way, or 0.3 Å more in the larger cell). It leaves out the energy to form the defect, and any trapping at others.", "method": "Plane-wave PAW DFT in our DFT code, on the host's r²SCAN lattice, with the supercell fixed and all atoms free. Forms were relaxed from many starts and joined by climbing-image elastic bands, in r²SCAN at 420 eV, in 96 sites with one mean-value k-point. The search then went on from its low forms and hops in 324 sites with the Γ point. In all it took 57 relaxations and 35 bands in r²SCAN. r²SCAN's barrier is from single points on the deciding structures, at 520 eV with one mean-value k-point. HSE06's adds to each of those the change from r²SCAN to HSE06 in the 96-site cell, where both relaxed the forms and the bands. HSE06 had no search of its own. The barrier has no spin polarisation. Single points at 420 eV, with the searches' k-points, then tested the lowest form and the highest saddle against r²SCAN's triplet and, if that lay under 2.5 eV above, against a start with opposite spins. Warnings about magnetism can come from those. A charged cell has a uniform background, and no correction, which would nearly cancel in a barrier. There is no zero-point, thermal, spin–orbit or added dispersion term.", "known_errors": "Against measured barriers of interstitials, r²SCAN missed 13 in covalent semiconductors, mostly silicon, by 0.11 eV on average (at worst 0.75 too low); 5 of H, Li and He in TiO₂, SnO₂ and In₂O₃ by 0.42 eV on average (at worst 1.15 too low); and 10 loosely measured ones, most in nitrides, by 0.43 eV on average (at worst 1.15 too low). HSE06 did about as well. None was of a halogen or in HfO₂, ZrO₂ or Al₂O₃, and a measured barrier can include trapping or be along a harder direction. The search can miss a lower form or path. A second one, with other random starts and twice the effort, moved 3 of 97 barriers by over 0.1 eV. VASP, on the same structures, came within 0.02 eV of 18 r²SCAN barriers of closed-shell defects in hosts with a gap, on average, and 0.11 at worst.", "migration_barrier_eV": {"r2SCAN": 0.13, "HSE06": 0.11}, "r2SCAN_barrier_is_for_travel": "along [0 0 1]", "directions": {"about": "These are r²SCAN's as relaxed, and those by extent count from form A. Directions and planes are in the conventional cell, and stand for their equivalents, which together may span more dimensions than one path does. All but the lowest had a lighter search, and so are upper bounds.", "r2SCAN_barriers_by_extent_of_travel_eV": {"along [0 0 1]": 0.13, "in all three dimensions": 2.0}}, "path": {"about": "Structures and energies here are r²SCAN's as relaxed, before the final single points, and energies count from form A. A letter stands for all of a form's copies by symmetry, and a hop may be taken either way. Up to five of the lowest forms are listed, with those on the path. Other atoms than those named may lie well off their sites.", "forms": {"A": {"r2SCAN_energy_eV": 0.0, "is": "Ga between the sites. Nearest to the guest are 4 O at 2.06 to 2.08 Å and 2 Si at 2.57 Å."}, "B": {"r2SCAN_energy_eV": 0.28, "is": "Ga 0.7 Å from a site of Zr, with a displaced Zr atom 2.5 Å from it. Nearest to the guest are 2 O at 1.85 Å and 2 O at 2.19 Å."}, "C": {"r2SCAN_energy_eV": 0.54, "is": "Ga between the sites. Nearest to the guest are 3 O at 1.88 to 1.97 Å and 1 Si at 2.20 Å."}}, "hops": [{"hop": 1, "between": ["A", "A"], "largest_moves": "Ga by 1.5 Å", "r2SCAN_energies_along_it_eV": [0.0, 0.09, 0.13, 0.09, 0.0], "is_the_highest": true}], "a_sequence_of_hops_that_repeats": [1], "at_the_highest_saddle": "Nearest to the guest are 2 O at 1.99 Å and 2 O at 2.27 Å."}, "r2SCAN_as_relaxed_by_sites_in_the_supercell_eV": {"96": 0.15, "324": 0.13, "96, for the larger cell's form and saddle": 0.15}, "structures": {"about": "The cells are the host's r²SCAN ones. The atoms are those within 4.5 Å of the guest, in Å from it, as r²SCAN relaxed them. The saddle needn't lie beside the lowest form.", "space_group": "I4_1/amd (141)", "conventional_cell_ang": [[6.624, 0.0, 0.0], [0.0, 6.624, 0.0], [0.0, 0.0, 5.988]], "supercell_ang": [[-9.935, 9.935, 8.982], [9.935, -9.935, 8.982], [9.935, 9.935, -8.982]], "lowest_form": ["Ga 0.00 0.00 0.00", "O -0.39 1.99 -0.32", "O -0.39 -1.99 0.33", "O -1.37 -0.40 -1.50", "O -1.37 0.40 1.51", "Si -1.63 -1.85 -0.73", "Si -1.62 1.84 0.75", "O 2.28 0.46 1.28", "O 2.29 -0.46 -1.27", "Zr 1.98 1.65 -0.73", "Zr 1.99 -1.66 0.74", "O 0.63 1.59 -2.60", "O 0.64 -1.59 2.62", "Zr -1.51 1.75 -2.26", "Zr -1.51 -1.75 2.27", "O -2.79 1.78 -0.34", "O -2.79 -1.78 0.35", "Si 1.95 -1.68 -2.27", "Si 1.95 1.68 2.28", "O 1.86 -2.87 -1.16", "O 1.86 2.87 1.18", "O 0.65 -1.62 -3.26", "O 0.65 1.62 3.27", "O -1.58 -2.90 -1.92", "O -1.58 2.90 1.93", "O 1.86 3.75 -1.16", "O 1.86 -3.75 1.17", "O -1.46 0.42 -4.10", "O 4.02 1.69 -0.34", "O 4.02 -1.70 0.36", "O -1.46 -0.42 4.11", "Zr -1.43 -1.69 -3.79", "Zr -1.43 1.70 3.80", "O 3.09 1.71 -2.67", "O 3.09 -1.71 2.69", "Si 1.84 1.64 -3.71", "Si 1.84 -1.64 3.72", "O -1.51 3.80 -1.86", "O -1.51 -3.80 1.87"], "highest_saddle": ["Ga 0.00 0.00 0.00", "O -1.69 -0.43 0.95", "O -0.43 -1.69 -0.96", "O -0.55 2.16 -0.45", "O 2.16 -0.55 0.44", "Zr 1.78 1.78 0.00", "Si -1.79 -1.79 0.00", "O 0.44 1.76 1.94", "O 1.76 0.44 -1.94", "Si 1.83 -1.72 1.51", "Si -1.72 1.83 -1.51", "Zr -1.70 1.87 1.52", "Zr 1.87 -1.70 -1.52", "O 0.50 -1.58 2.45", "O -1.58 0.50 -2.45", "O 1.73 -2.92 0.41", "O -2.92 1.73 -0.42", "O -1.72 -2.90 1.13", "O -2.90 -1.72 -1.13", "O -1.62 0.49 3.37", "O 0.49 -1.62 -3.37", "Zr -1.61 -1.63 3.02", "Zr -1.63 -1.60 -3.03", "Si 1.68 1.71 2.99", "Si 1.71 1.68 -2.99", "O 2.91 1.74 1.92", "O 1.74 2.91 -1.93", "O 3.84 1.68 -0.42", "O 1.67 3.84 0.41", "O 2.96 -1.76 2.66", "O -1.76 2.96 -2.66", "O -1.70 3.89 1.13", "O 3.89 -1.70 -1.13", "O 1.70 0.47 4.04", "O 0.47 1.70 -4.04"]}, "warnings_in_any_run_including_those_set_aside": {"cutoff_below_recommended": "The cutoff of 420 eV is below the recommended 500 eV.", "neb_end_point": "The first end point is at least 0.519 eV higher than another geometry on the same side of the energy maximum, so the barrier from this end point is underestimated.", "lost_moment": "An atom or the cell lost its initial magnetic moment."}, "run_times": ["a first look at one charge, with several r²SCAN relaxations side by side, in our DFT code (97 atoms): 218 s on 16 vCPUs (AMD EPYC).", "a stretch of the search, which is many r²SCAN relaxations and elastic bands, in our DFT code, 2 runs (97 to 325 atoms): 2,666 to 4,673 s each on 16 vCPUs (AMD EPYC).", "r²SCAN single point, in our DFT code, 2 runs (97 atoms): 17 s each on 16 vCPUs (AMD EPYC).", "r²SCAN single point, at the higher cutoff and on the finer mesh, in our DFT code, 2 runs (325 atoms): 113 to 120 s each on 16 vCPUs (AMD EPYC).", "relaxations in r²SCAN and then in HSE06, in our DFT code (97 atoms): 86 s on 16 vCPUs (AMD EPYC).", "elastic bands in r²SCAN and then in HSE06, with their ends' relaxations, in our DFT code (97 atoms): 476 s on 16 vCPUs (AMD EPYC).", "HSE06 single point, in our DFT code (97 atoms): 64 s on 16 vCPUs (AMD EPYC).", "r²SCAN single points that test a closed shell against spin-polarised states, in our DFT code (325 atoms): 484 s on 16 vCPUs (AMD EPYC).", "r²SCAN and HSE06 single points that test a closed shell against spin-polarised states, in our DFT code, 2 runs (97 atoms): 333 to 369 s each on 16 vCPUs (AMD EPYC)."]}